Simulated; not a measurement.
{"formula": "ZnSc4N2S", "space_group": "P-6m2", "property": "pair of antisites", "of": {"defect": "Sc and Zn on each other's sites", "charge": 0}, "method": {"name": "r²SCAN supercell, relaxed in a fixed cell", "program": "dft", "known_error": "It wasn't checked against measurement; in our tests larger cells changed it by up to 0.52 eV, and may change it by more where the two atoms aren't neighbours or leave their sites."}, "notes": ["An element's sites are numbered in the order in which the structure lists them."], "values": {"energy_to_exchange_two_nearby_atoms_eV": null}, "structure": {"cell": {"a": 3.3, "c": 12.816}, "sites": [["Zn", "1a", 0, 0, 0], ["Sc", "2g", 0, 0, 0.3618], ["Sc", "2h", "1/3", "2/3", 0.1727], ["N", "2i", "2/3", "1/3", 0.2719], ["S", "1d", "1/3", "2/3", 0.5]], "relaxed_in": "r²SCAN", "starting_structure": "a calculated one from the Open Quantum Materials Database"}, "ground_state": {"method": "r²SCAN", "program": "dft", "energy_above_hull_meV_per_atom": 107, "magnetic_order": "none"}, "notes_on_the_results": {"notes": ["Its energy isn't settled. Of the 33 atoms over 5.2 Å away, it moves 1 by more than the 0.5 Å that is allowed. The largest such move is Zn's 1.60 Å, so the supercell may be too small for it, or the crystal unstable. In a supercell of 72 atoms that repeats every 9.9 Å, the calculation gave 2.60 eV for the exchange of Sc2–Zn (2.92 Å). The swap is set against the supercell relaxed without it, which lies 0.06 eV under the undistorted crystal. The cell's net moment changed by 0.26 μB. A lone swap's energy in this crystal may be very different, so nothing here counts as a value. A learned potential (PET-OMat) gave DFT its first guess."]}, "run_times": {"this_property": ["The learned potential PET-OMat, relaxations of a supercell with an antisite pair (72 atoms, 2 defect positions): 36 s on 16 vCPUs (AMD EPYC).", "r²SCAN relaxation in a fixed cell, 4 runs (72 atoms, 3×3×3 k-mesh): from 52 s (6 steps) to 31 min (spin-polarised, 12 steps) on 16 vCPUs, summing to 58 min.", "r²SCAN single point, 3 runs (72 atoms): from 1.7 min (3×3×3 k-mesh, spin-polarised) to 13 min (180 k-points, spin-polarised) on 16 vCPUs, summing to 21 min.", "r²SCAN single point, 2 runs (8 atoms): 13 s (243 k-points) and 38 s (1,620 k-points) on 4 vCPUs (Intel Xeon).", "Together these used 22 vCPU-hours.", "Its runs, timed or not, include those on the perfect crystal."]}}